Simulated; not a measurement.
{"formula": "FeNiP6", "space_group": "C2/m", "property": "Mössbauer parameters", "of": {"nucleus": "57Fe"}, "method": {"name": "r²SCAN", "program": "dft", "known_error": "In our tests its isomer shifts missed 37 measured ones by 0.07 mm/s on average, and its splittings were typically a quarter off, but far more in FeSi, FeP and FeSe and where d orbitals are nearly degenerate."}, "notes": ["The parameters are for atoms at rest. Velocities are for the γ ray of 14.41 keV. The splitting has the sign of eQVzz, for the excited level's tabulated quadrupole moment Q of +160 mb (Stone, IAEA, INDC(NDS)-0833, 2021).", "The isomer shift is against α-iron, at room temperature, from the density at the nucleus by a straight line that is fitted to the measured shifts of 37 sites."], "structure": {"cell": {"a": 10.913, "b": 7.736, "c": 7.725, "beta": 134.89}, "sites": [["Fe", "4e", 0.25, 0.25, 0], ["Ni", "4f", 0.25, 0.25, 0.5], ["P", "4i", 0.1471, 0, 0.5032], ["P", "4i", 0.1559, 0, 0.8025], ["P", "8j", 0.0056, 0.3549, 0.6568], ["P", "8j", 0.1449, 0.1512, 0.1397]], "relaxed_in": "r²SCAN", "starting_structure": "a calculated one from the Materials Project"}, "values": {"sites": {"Fe": {"isomer_shift_mm_per_s": -0.08, "quadrupole_splitting_mm_per_s": -0.44, "Vzz_1e21_V_per_m2": -2.62, "asymmetry": 0.18, "Vzz_axis": "at 58° to its shortest bond (to P)"}}}, "ground_state": {"method": "r²SCAN", "program": "dft", "energy_above_hull_meV_per_atom": 0, "magnetic_order": "none"}, "notes_on_the_results": {"notes": ["By Löwdin's projections, Fe's d orbitals hold 7.12 electrons, and dxy + dx²−y² − (dxz + dyz)/2 − dz² is −0.14, with z along the axis of Vzz. These counts move charge from anions to cations, so they compare only between sites with like neighbours, and to about 0.03 electron. A positive imbalance makes Vzz more positive, but uneven p orbitals, which aren't counted, often outweigh it."]}, "run_times": {"this_property": ["r²SCAN single point with electric field gradients, 2 runs (16 atoms): 15 s (448 k-points) and 24 s (840 k-points) on 16 vCPUs (AMD EPYC).", "r²SCAN single point (16 atoms, 448 k-points): 23 s on 16 vCPUs (AMD EPYC).", "Together these used 17 vCPU-minutes."]}}